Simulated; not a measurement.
{"material": "RhPb₂ on CdSe(10-10)", "family": "metallic compounds on III–V and II–VI semiconductors", "design": {"semiconductor": "CdSe", "face": "(10-10)", "contact": "RhPb2"}, "name": "RhPb₂ on CdSe(10-10)", "semiconductor": "CdSe", "semiconductor_face": "(10-10)", "contact": "RhPb2", "contact_structure": "relaxed from COD 1524519", "contact_space_group": "I4/mcm", "spin": "none, so any magnetic order is left out", "terminating_element": null, "segregated_element": null, "method": "Periodic cells of alternating semiconductor and contact, each with two interfaces and its own orientation of the contact, which takes the strain. The learned potential PET-MAD chose each cell's endings and arrangement. Our DFT code then relaxed all but the semiconductor's middle in r²SCAN (PAW, 480 eV). A barrier joins r²SCAN's Fermi level to the bulk's HSE06 band edges through the electrostatic potential in that middle, with spin–orbit coupling in the valence edge. It and the interface energy are means of the cell's two interfaces. The interface energy is against the bulk semiconductor and the strained contact, whose strain energy is the learned potential's, at the chemical potentials given, which are in the middle of any range that is left free, and against the pure element for any added atoms. That with no reservoir has each cell at the potentials that favour it least, of those that the two crystals allow. A relaxation has settled once its forces are under 0.12 eV/Å and the next step promises under 0.03 eV, or once they are under 0.35 eV/Å and two steps have gained under 0.03 eV.", "check_against_measurements": {"summary": "This method failed its comparison with measurements on such contacts. Against 47 published barriers of cleanly laid contacts on III–V crystals, nearly all pure metals and two on an antimony-covered face, it was 0.30 eV off (root mean square), and 0.19 eV too low on average. The difference between two contacts on one crystal was 0.22 eV off, which is worse than the 0.17 eV of predicting none, though the difference between two semiconductors under one metal did beat that. These compounds, the ordered alloys and interface energies are unchecked. So these values are this method's, and aren't known to be a real contact's.", "properties": {}}, "notes": ["every interface is clean and at 0 K; the search lets the outer 3 to 4 Å of each crystal mix, which for a reactive metal can take up most or all of the contact, as that may be only 11 Å thick", "the search is short and can miss the lowest arrangement, and the barriers have no image lowering or band bending", "the k-mesh is shifted to leave out the zone's centre, so states at a band's very edge aren't sampled; a negative barrier means that the Fermi level lies in the band, and its size is rough", "VASP supplied the band edges' small steps from the k-mesh to the true extrema, and the spin–orbit shift", "the comparison with measurements above has no II–VI crystal; in a separate one, electron barriers on ZnS, ZnTe and CdTe were nearly 0.4 eV too low"], "caution": "Some of these results are doubtful; see the notes after them.", "electron_barrier_eV": 0.04, "hole_barrier_eV": 1.38, "hse06_band_gap_eV": 1.41, "interface_energy_J_per_m2": 0.29, "interface_energy_with_no_reservoir_J_per_m2": 0.56, "values_are": "means over the cells", "cells_without_a_result": 0, "barrier_standard_error_eV": 0.1, "barrier_standard_error_is": "from the 0.14 eV by which such a contact's cells usually scatter", "chemical_potentials_against_the_elements_eV": {"Cd": -0.76, "Se": -0.76, "Rh": -0.17, "Pb": -0.08}, "cells": [{"contact_face": "(101)", "contact_strains_percent": [5.4, -2.7], "area_angstrom2": 61.6, "formula": "Cd25Pb26Rh12Se29", "electron_barrier_eV": -0.01, "hole_barrier_eV": 1.42, "interface_energy_J_per_m2": 0.23, "rough_electron_barriers_at_the_semiconductors_upper_and_lower_faces_from_the_field_in_its_middle_eV": [0.14, -0.15], "k_mesh": [4, 4, 1], "largest_force_eV_per_angstrom": 0.044, "relaxation_settled": true, "thickest_mixed_layer_angstrom": 2.2, "contact_atoms": 38, "contact_atoms_over_3.6_angstrom_from_the_semiconductors": 25, "structure_from_the_learned_potential": {"lattice_angstrom": [[0.0, 7.089, 0.0], [-8.692, 0.0, 0.0], [-0.967, 3.161, 40.326]], "species": ["Pb", "Pb", "Rh", "Rh", "Pb", "Pb", "Pb", "Pb", "Se", "Se", "Cd", "Cd", "Se", "Se", "Se", "Se", "Cd", "Cd", "Cd", "Se", "Cd", "Se", "Cd", "Se", "Cd", "Se", "Cd", "Se", "Cd", "Se", "Cd", "Se", "Cd", "Se", "Cd", "Se", "Cd", "Se", "Cd", "Se", "Cd", "Se", "Cd", "Se", "Cd", "Se", "Cd", "Se", "Cd", "Se", "Cd", "Cd", "Se", "Se", "Cd", "Se", "Se", "Cd", "Se", "Se", "Cd", "Pb", "Pb", "Se", "Rh", "Pb", "Rh", "Pb", "Pb", "Pb", "Rh", "Rh", "Pb", "Pb", "Pb", "Pb", "Rh", "Rh", "Pb", "Pb", "Pb", "Pb", "Rh", "Rh", "Pb", "Pb", "Pb", "Pb", "Rh", "Rh", "Pb", "Pb"], "cartesian_positions_angstrom": [[-6.347, 5.543, -15.101], [-2.04, 2.043, -14.94], [-4.432, 0.587, -14.956], [-0.146, 4.014, -14.701], [-2.533, 5.504, -14.546], [-6.839, 1.972, -14.472], [-0.053, 0.108, -12.32], [-4.423, 0.152, -12.223], [0.008, 4.352, -12.131], [-4.352, 4.322, -12.115], [-2.199, 3.627, -10.727], [-6.496, 3.598, -10.715], [-2.148, 0.915, -10.601], [-6.651, 0.898, -10.562], [-6.522, 4.399, -8.192], [-2.165, 4.403, -8.197], [-2.17, 7.047, -8.084], [-6.527, 7.041, -8.05], [-8.692, 3.554, -6.884], [-8.702, 0.888, -6.888], [-4.341, 3.56, -6.891], [-4.345, 0.888, -6.906], [-4.346, 7.088, -4.391], [-4.346, 4.424, -4.391], [-8.692, 7.088, -4.391], [-8.692, 4.424, -4.391], [-6.519, 3.544, -3.136], [-6.519, 0.879, -3.136], [-2.173, 3.544, -3.136], [-2.173, 0.879, -3.136], [-2.173, 7.088, -0.627], [-2.173, 4.424, -0.627], [-6.519, 7.088, -0.627], [-6.519, 4.424, -0.627], [-4.346, 3.544, 0.627], [-4.346, 0.879, 0.627], [-8.692, 3.544, 0.627], [-8.692, 0.879, 0.627], [-8.692, 7.088, 3.136], [-8.692, 4.424, 3.136], [-4.346, 7.088, 3.136], [-4.346, 4.424, 3.136], [-2.173, 3.544, 4.391], [-2.173, 0.879, 4.391], [-6.519, 3.544, 4.391], [-6.519, 0.879, 4.391], [-6.498, 7.091, 6.893], [-6.484, 4.424, 6.889], [-2.197, 7.079, 6.889], [-2.168, 4.416, 6.9], [-8.663, 3.544, 8.1], [-4.328, 3.511, 8.137], [-0.007, 0.886, 8.112], [-4.347, 0.852, 8.22], [-0.002, 0.038, 10.593], [-8.6, 4.44, 10.59], [-4.404, 4.366, 10.668], [-4.436, 7.049, 10.729], [-2.194, 0.747, 12.053], [-6.6, 0.776, 12.077], [-6.56, 3.506, 12.088], [-2.157, 3.659, 12.264], [-8.114, 6.093, 14.074], [-4.3, 3.05, 14.414], [-1.76, 0.196, 14.51], [-4.424, 6.17, 14.625], [-6.438, 4.123, 14.762], [-0.06, 2.471, 14.817], [-1.775, 4.951, 16.245], [-6.115, 1.345, 16.332], [-4.358, 3.852, 16.757], [-0.095, 0.356, 16.798], [-2.673, 1.518, 16.899], [-7.02, 5.112, 17.215], [-4.22, 6.226, 18.499], [-8.611, 2.655, 18.54], [-2.508, 3.85, 18.92], [-6.881, 0.284, 19.009], [-5.106, 2.653, 19.272], [-0.807, 6.196, 19.281], [-2.326, 1.504, 20.755], [-6.682, 5.041, 20.779], [-0.605, 3.836, 21.123], [-4.898, 0.26, 21.136], [-3.184, 5.017, 21.513], [-7.559, 1.472, 21.551], [-4.784, 2.633, 22.885], [-0.447, 6.197, 23.01], [-2.986, 0.286, 23.35], [-7.394, 3.858, 23.297], [-5.612, 6.314, 23.751], [-1.294, 2.818, 23.762]]}, "structure_relaxed_in_r2scan": {"lattice_angstrom": [[0.0, 7.089, 0.0], [-8.692, 0.0, 0.0], [-1.003, 3.226, 40.263]], "species": ["Pb", "Pb", "Rh", "Rh", "Pb", "Pb", "Pb", "Pb", "Se", "Se", "Cd", "Cd", "Se", "Se", "Se", "Se", "Cd", "Cd", "Cd", "Se", "Cd", "Se", "Cd", "Se", "Cd", "Se", "Cd", "Se", "Cd", "Se", "Cd", "Se", "Cd", "Se", "Cd", "Se", "Cd", "Se", "Cd", "Se", "Cd", "Se", "Cd", "Se", "Cd", "Se", "Cd", "Se", "Cd", "Se", "Cd", "Cd", "Se", "Se", "Cd", "Se", "Se", "Cd", "Se", "Se", "Cd", "Pb", "Pb", "Se", "Rh", "Pb", "Rh", "Pb", "Pb", "Pb", "Rh", "Rh", "Pb", "Pb", "Pb", "Pb", "Rh", "Rh", "Pb", "Pb", "Pb", "Pb", "Rh", "Rh", "Pb", "Pb", "Pb", "Pb", "Rh", "Rh", "Pb", "Pb"], "cartesian_positions_angstrom": [[-6.326, 5.538, -14.998], [-1.946, 1.99, -14.936], [-4.378, 0.598, -15.072], [-0.189, 4.119, -14.651], [-2.591, 5.44, -14.567], [-6.77, 1.996, -14.478], [-0.05, 0.07, -12.346], [-4.426, 0.192, -12.258], [-0.008, 4.33, -12.117], [-4.345, 4.352, -12.091], [-2.204, 3.617, -10.713], [-6.501, 3.603, -10.728], [-2.148, 0.926, -10.593], [-6.679, 0.921, -10.562], [-6.526, 4.417, -8.19], [-2.168, 4.423, -8.175], [-2.182, 7.075, -8.109], [-6.536, 7.067, -8.081], [-8.692, 3.555, -6.901], [-8.71, 0.892, -6.875], [-4.348, 3.563, -6.909], [-4.356, 0.894, -6.892], [-4.346, 7.088, -4.391], [-4.346, 4.424, -4.391], [-8.692, 7.088, -4.391], [-8.692, 4.424, -4.391], [-6.519, 3.544, -3.136], [-6.519, 0.879, -3.136], [-2.173, 3.544, -3.136], [-2.173, 0.879, -3.136], [-2.173, 7.088, -0.627], [-2.173, 4.424, -0.627], [-6.519, 7.088, -0.627], [-6.519, 4.424, -0.627], [-4.346, 3.544, 0.627], [-4.346, 0.879, 0.627], [-8.692, 3.544, 0.627], [-8.692, 0.879, 0.627], [-8.692, 7.088, 3.136], [-8.692, 4.424, 3.136], [-4.346, 7.088, 3.136], [-4.346, 4.424, 3.136], [-2.173, 3.544, 4.391], [-2.173, 0.879, 4.391], [-6.519, 3.544, 4.391], [-6.519, 0.879, 4.391], [-6.495, 7.081, 6.906], [-6.472, 4.417, 6.878], [-2.196, 7.065, 6.897], [-2.163, 4.401, 6.903], [-8.648, 3.536, 8.109], [-4.328, 3.491, 8.15], [-0.006, 0.872, 8.107], [-4.338, 0.826, 8.219], [0.013, 0.004, 10.6], [-8.533, 4.41, 10.591], [-4.406, 4.315, 10.668], [-4.415, 6.996, 10.736], [-2.179, 0.698, 12.056], [-6.57, 0.744, 12.052], [-6.533, 3.466, 12.182], [-2.138, 3.602, 12.238], [-8.054, 6.099, 14.107], [-4.287, 3.333, 14.407], [-1.702, 0.243, 14.525], [-4.402, 6.278, 14.604], [-6.547, 3.975, 14.901], [-0.155, 2.497, 14.817], [-1.728, 5.012, 16.22], [-6.211, 1.37, 16.352], [-4.298, 4.062, 16.777], [-0.1, 0.318, 16.855], [-2.679, 1.615, 16.844], [-6.957, 5.145, 17.289], [-4.168, 6.307, 18.487], [-8.578, 2.64, 18.573], [-2.477, 3.704, 18.907], [-6.855, 0.298, 19.024], [-5.103, 2.665, 19.226], [-0.816, 6.209, 19.278], [-2.292, 1.507, 20.765], [-6.704, 5.078, 20.778], [-0.672, 3.974, 21.108], [-4.904, 0.293, 21.11], [-3.245, 5.024, 21.449], [-7.611, 1.435, 21.559], [-4.847, 2.652, 22.769], [-0.475, 6.167, 23.036], [-2.988, 0.254, 23.269], [-7.457, 3.782, 23.216], [-5.603, 6.341, 23.736], [-1.303, 2.772, 23.77]]}}, {"contact_face": "(001)", "contact_strains_percent": [5.4, -3.0], "area_angstrom2": 92.4, "formula": "Cd42Pb39Rh16Se43", "electron_barrier_eV": 0.08, "hole_barrier_eV": 1.33, "interface_energy_J_per_m2": 0.36, "k_mesh": [4, 2, 1], "largest_force_eV_per_angstrom": 0.111, "relaxation_settled": true, "thickest_mixed_layer_angstrom": 0.0, "contact_atoms": 55, "contact_atoms_over_3.6_angstrom_from_the_semiconductors": 38, "structure_from_the_learned_potential": {"lattice_angstrom": [[0.0, 7.089, 0.0], [-13.038, 0.0, 0.0], [-2.316, -0.211, 41.279]], "species": ["Pb", "Pb", "Pb", "Pb", "Pb", "Pb", "Pb", "Pb", "Rh", "Rh", "Rh", "Rh", "Pb", "Pb", "Pb", "Pb", "Pb", "Pb", "Se", "Pb", "Se", "Se", "Cd", "Se", "Cd", "Cd", "Se", "Cd", "Cd", "Se", "Se", "Cd", "Se", "Se", "Cd", "Se", "Cd", "Cd", "Cd", "Se", "Cd", "Se", "Cd", "Se", "Cd", "Se", "Cd", "Se", "Cd", "Se", "Cd", "Se", "Cd", "Se", "Cd", "Se", "Cd", "Se", "Cd", "Se", "Cd", "Se", "Cd", "Se", "Cd", "Se", "Cd", "Se", "Cd", "Se", "Cd", "Se", "Cd", "Se", "Cd", "Se", "Cd", "Se", "Cd", "Se", "Cd", "Se", "Cd", "Se", "Cd", "Se", "Cd", "Cd", "Cd", "Se", "Se", "Se", "Cd", "Se", "Se", "Cd", "Cd", "Se", "Cd", "Cd", "Cd", "Se", "Se", "Se", "Pb", "Pb", "Pb", "Pb", "Pb", "Pb", "Pb", "Pb", "Rh", "Rh", "Rh", "Rh", "Pb", "Pb", "Pb", "Pb", "Pb", "Pb", "Pb", "Pb", "Rh", "Rh", "Rh", "Rh", "Pb", "Pb", "Pb", "Pb", "Pb", "Pb", "Pb", "Pb", "Rh", "Rh", "Rh", "Rh"], "cartesian_positions_angstrom": [[-10.488, 1.282, -17.78], [-2.71, 4.896, -17.738], [-12.527, 3.701, -17.673], [-3.878, 1.408, -17.6], [-9.235, 4.947, -17.615], [-0.608, 0.193, -17.575], [-7.08, 0.202, -17.468], [-6.112, 3.747, -17.49], [-8.449, 2.447, -16.434], [-4.795, 6.062, -16.322], [-11.465, 5.977, -16.205], [-1.632, 2.537, -16.144], [-3.937, 3.781, -14.815], [-0.664, 4.896, -14.76], [-10.335, 3.745, -14.757], [-9.616, 0.43, -14.719], [-2.91, 0.382, -14.602], [-12.725, 1.252, -14.51], [-5.98, 6.793, -14.282], [-6.822, 2.455, -14.293], [-8.695, 4.322, -12.107], [-13.001, 4.367, -11.957], [-4.496, 6.961, -11.88], [-4.248, 4.328, -11.898], [-8.732, 6.961, -11.872], [-0.054, 7.04, -11.816], [-2.28, 0.851, -10.684], [-6.52, 3.576, -10.697], [-10.792, 3.543, -10.665], [-6.613, 0.89, -10.643], [-10.885, 0.865, -10.642], [-2.097, 3.525, -10.603], [-6.522, 4.422, -8.181], [-10.859, 4.416, -8.166], [-2.193, -0.003, -8.158], [-2.16, 4.419, -8.122], [-6.537, -0.002, -8.125], [-10.872, -0.006, -8.123], [-8.687, 3.552, -6.891], [-8.705, 0.887, -6.891], [-4.352, 3.546, -6.893], [-4.36, 0.882, -6.903], [-13.022, 3.534, -6.882], [-13.057, 0.873, -6.907], [-4.346, 7.088, -4.391], [-4.346, 4.424, -4.391], [-13.038, 7.088, -4.391], [-13.038, 4.424, -4.391], [-8.692, 7.088, -4.391], [-8.692, 4.424, -4.391], [-6.519, 3.544, -3.136], [-6.519, 0.879, -3.136], [-2.173, 3.544, -3.136], [-2.173, 0.879, -3.136], [-10.865, 3.544, -3.136], [-10.865, 0.879, -3.136], [-2.173, 7.088, -0.627], [-2.173, 4.424, -0.627], [-10.865, 7.088, -0.627], [-10.865, 4.424, -0.627], [-6.519, 7.088, -0.627], [-6.519, 4.424, -0.627], [-4.346, 3.544, 0.627], [-4.346, 0.879, 0.627], [-13.038, 3.544, 0.627], [-13.038, 0.879, 0.627], [-8.692, 3.544, 0.627], [-8.692, 0.879, 0.627], [-13.038, 7.088, 3.136], [-13.038, 4.424, 3.136], [-8.692, 7.088, 3.136], [-8.692, 4.424, 3.136], [-4.346, 7.088, 3.136], [-4.346, 4.424, 3.136], [-2.173, 3.544, 4.391], [-2.173, 0.879, 4.391], [-10.865, 3.544, 4.391], [-10.865, 0.879, 4.391], [-6.519, 3.544, 4.391], [-6.519, 0.879, 4.391], [-10.851, 7.096, 6.892], [-10.85, 4.427, 6.905], [-6.533, 7.083, 6.882], [-6.538, 4.418, 6.904], [-2.155, 7.083, 6.879], [-2.163, 4.421, 6.898], [-4.347, 3.525, 8.088], [-13.024, 3.544, 8.129], [-8.697, 3.525, 8.16], [-4.343, 0.864, 8.124], [0.006, 0.88, 8.152], [-8.686, 0.858, 8.206], [-4.373, 7.057, 10.6], [-4.353, 4.38, 10.608], [-13.027, 4.433, 10.646], [-0.002, 0.031, 10.655], [-8.684, 7.068, 10.714], [-8.688, 4.377, 10.71], [-6.49, 3.372, 11.8], [-2.166, 3.449, 11.803], [-10.883, 3.498, 11.936], [-2.207, 0.786, 11.952], [-10.885, 0.83, 11.998], [-6.472, 0.729, 12.037], [-2.552, 4.558, 14.562], [-12.328, 3.65, 14.646], [-9.074, 4.483, 14.666], [-5.781, 3.779, 14.708], [-5.008, 7.076, 14.746], [-1.635, 1.178, 14.81], [-11.408, 7.053, 14.853], [-8.293, 1.094, 14.884], [-3.903, 2.245, 16.223], [-0.674, 5.875, 16.201], [-7.163, 5.916, 16.31], [-10.476, 2.301, 16.346], [-1.775, 3.537, 17.633], [-6.123, 1.173, 17.677], [-11.545, 4.682, 17.67], [-8.279, 3.516, 17.688], [-2.864, 7.042, 17.669], [-5.012, 4.703, 17.712], [-12.662, 1.169, 17.742], [-9.39, 7.033, 17.761], [-7.235, 5.869, 19.246], [-0.697, 5.882, 19.165], [-10.483, 2.344, 19.221], [-3.982, 2.401, 19.202], [-11.535, 7.051, 20.654], [-5.06, 7.082, 20.682], [-9.387, 4.678, 20.71], [-2.891, 4.698, 20.644], [-8.316, 1.13, 20.731], [-1.816, 1.145, 20.638], [-12.664, 3.54, 20.665], [-6.182, 3.516, 20.671], [-10.449, 2.398, 22.076], [-4.021, 2.315, 22.156], [-0.7, 5.872, 22.1], [-7.25, 5.912, 22.154]]}, "structure_relaxed_in_r2scan": {"lattice_angstrom": [[0.0, 7.089, 0.0], [-13.038, 0.0, 0.0], [-2.324, -0.128, 41.233]], "species": ["Pb", "Pb", "Pb", "Pb", "Pb", "Pb", "Pb", "Pb", "Rh", "Rh", "Rh", "Rh", "Pb", "Pb", "Pb", "Pb", "Pb", "Pb", "Se", "Pb", "Se", "Se", "Cd", "Se", "Cd", "Cd", "Se", "Cd", "Cd", "Se", "Se", "Cd", "Se", "Se", "Cd", "Se", "Cd", "Cd", "Cd", "Se", "Cd", "Se", "Cd", "Se", "Cd", "Se", "Cd", "Se", "Cd", "Se", "Cd", "Se", "Cd", "Se", "Cd", "Se", "Cd", "Se", "Cd", "Se", "Cd", "Se", "Cd", "Se", "Cd", "Se", "Cd", "Se", "Cd", "Se", "Cd", "Se", "Cd", "Se", "Cd", "Se", "Cd", "Se", "Cd", "Se", "Cd", "Se", "Cd", "Se", "Cd", "Se", "Cd", "Cd", "Cd", "Se", "Se", "Se", "Cd", "Se", "Se", "Cd", "Cd", "Se", "Cd", "Cd", "Cd", "Se", "Se", "Se", "Pb", "Pb", "Pb", "Pb", "Pb", "Pb", "Pb", "Pb", "Rh", "Rh", "Rh", "Rh", "Pb", "Pb", "Pb", "Pb", "Pb", "Pb", "Pb", "Pb", "Rh", "Rh", "Rh", "Rh", "Pb", "Pb", "Pb", "Pb", "Pb", "Pb", "Pb", "Pb", "Rh", "Rh", "Rh", "Rh"], "cartesian_positions_angstrom": [[-10.472, 1.249, -17.801], [-2.691, 4.888, -17.727], [-12.494, 3.664, -17.678], [-3.898, 1.422, -17.619], [-9.247, 4.979, -17.553], [-0.614, 0.163, -17.588], [-7.091, 0.22, -17.492], [-6.14, 3.774, -17.499], [-8.466, 2.512, -16.493], [-4.797, 6.132, -16.364], [-11.516, 6.033, -16.264], [-1.626, 2.548, -16.219], [-3.931, 3.808, -14.839], [-0.635, 4.888, -14.795], [-10.307, 3.748, -14.695], [-9.652, 0.433, -14.73], [-2.872, 0.313, -14.632], [-12.726, 1.354, -14.508], [-5.954, 6.763, -14.266], [-6.867, 2.437, -14.301], [-8.677, 4.324, -12.047], [-13.001, 4.382, -11.931], [-4.512, 6.959, -11.887], [-4.246, 4.314, -11.892], [-8.722, 6.98, -11.913], [-0.07, 7.052, -11.829], [-2.291, 0.846, -10.668], [-6.5, 3.57, -10.689], [-10.79, 3.537, -10.667], [-6.617, 0.887, -10.619], [-10.889, 0.866, -10.64], [-2.097, 3.517, -10.607], [-6.518, 4.422, -8.163], [-10.858, 4.418, -8.156], [-2.194, -0.01, -8.161], [-2.157, 4.415, -8.113], [-6.54, -0.005, -8.121], [-10.877, -0.006, -8.14], [-8.687, 3.548, -6.902], [-8.711, 0.885, -6.882], [-4.35, 3.541, -6.901], [-4.36, 0.878, -6.892], [-13.018, 3.53, -6.891], [-13.058, 0.87, -6.899], [-4.346, 7.088, -4.391], [-4.346, 4.424, -4.391], [-13.038, 7.088, -4.391], [-13.038, 4.424, -4.391], [-8.692, 7.088, -4.391], [-8.692, 4.424, -4.391], [-6.519, 3.544, -3.136], [-6.519, 0.879, -3.136], [-2.173, 3.544, -3.136], [-2.173, 0.879, -3.136], [-10.865, 3.544, -3.136], [-10.865, 0.879, -3.136], [-2.173, 7.088, -0.627], [-2.173, 4.424, -0.627], [-10.865, 7.088, -0.627], [-10.865, 4.424, -0.627], [-6.519, 7.088, -0.627], [-6.519, 4.424, -0.627], [-4.346, 3.544, 0.627], [-4.346, 0.879, 0.627], [-13.038, 3.544, 0.627], [-13.038, 0.879, 0.627], [-8.692, 3.544, 0.627], [-8.692, 0.879, 0.627], [-13.038, 7.088, 3.136], [-13.038, 4.424, 3.136], [-8.692, 7.088, 3.136], [-8.692, 4.424, 3.136], [-4.346, 7.088, 3.136], [-4.346, 4.424, 3.136], [-2.173, 3.544, 4.391], [-2.173, 0.879, 4.391], [-10.865, 3.544, 4.391], [-10.865, 0.879, 4.391], [-6.519, 3.544, 4.391], [-6.519, 0.879, 4.391], [-10.851, 7.092, 6.904], [-10.85, 4.425, 6.897], [-6.533, 7.079, 6.895], [-6.54, 4.415, 6.897], [-2.162, 7.081, 6.891], [-2.166, 4.421, 6.889], [-4.349, 3.53, 8.108], [-13.027, 3.546, 8.14], [-8.7, 3.528, 8.175], [-4.346, 0.868, 8.118], [0.005, 0.884, 8.134], [-8.686, 0.861, 8.188], [-4.369, 7.058, 10.611], [-4.353, 4.389, 10.612], [-13.031, 4.444, 10.637], [-0.002, 0.041, 10.655], [-8.69, 7.067, 10.707], [-8.69, 4.381, 10.704], [-6.493, 3.381, 11.834], [-2.161, 3.463, 11.83], [-10.892, 3.506, 11.943], [-2.205, 0.806, 11.924], [-10.877, 0.838, 11.963], [-6.486, 0.728, 12.007], [-2.584, 4.573, 14.615], [-12.342, 3.618, 14.694], [-9.113, 4.557, 14.694], [-5.826, 3.715, 14.769], [-5.014, 7.059, 14.761], [-1.67, 1.137, 14.85], [-11.465, 7.105, 14.861], [-8.303, 1.051, 14.838], [-3.872, 2.286, 16.296], [-0.68, 5.802, 16.275], [-7.121, 5.908, 16.348], [-10.448, 2.283, 16.408], [-1.729, 3.509, 17.676], [-6.12, 1.21, 17.678], [-11.512, 4.737, 17.685], [-8.254, 3.522, 17.694], [-2.872, 7.033, 17.684], [-4.985, 4.731, 17.732], [-12.641, 1.188, 17.76], [-9.368, 7.024, 17.738], [-7.244, 5.863, 19.238], [-0.705, 5.952, 19.18], [-10.515, 2.53, 19.202], [-3.98, 2.49, 19.227], [-11.525, 7.03, 20.637], [-5.073, 7.086, 20.634], [-9.397, 4.667, 20.693], [-2.901, 4.728, 20.639], [-8.295, 1.099, 20.647], [-1.809, 1.165, 20.602], [-12.656, 3.552, 20.691], [-6.187, 3.515, 20.659], [-10.425, 2.191, 21.967], [-3.998, 2.238, 22.105], [-0.689, 5.844, 22.054], [-7.239, 5.8, 22.096]]}}], "notes_on_the_results": {"notes": ["in cell 1 the two interfaces together are rich in the semiconductor's anions, as the search could choose among a face's endings and add atoms; a real contact with fewer to draw on could have another barrier", "at electron barriers under 0.16 eV the Fermi level is inside r²SCAN's own conduction band, whose electrons may hold the barrier up", "in 1 of its 2 cells the two crystals have mixed, so the interface isn't abrupt: the barrier there is that of the mixed layer found, and not of the contact's own crystal and face, and the interface energy includes the heat of that reaction, as far as this thin cell and short search let it go", "the search could add or remove atoms at the chemical potentials given, as if from a reservoir, and the interface energy includes what that gained; had the two crystals been their only source, with pure elements left over, the same cells would give 0.56 J/m², or less if those elements reacted in turn", "the calculated gap is 0.2 to 0.4 eV narrower than the measured one"]}, "run_times": ["structure search with the learned potential PET-MAD, 2 runs (92 to 140 atoms): 573 to 743 s each on 16 vCPUs (AMD EPYC).", "r²SCAN relaxation in our DFT code, 2 runs (92 to 140 atoms): 260 to 402 s each on 16 vCPUs (Intel Xeon).", "r²SCAN single point in our DFT code (92 atoms): 934 s on 16 vCPUs (Intel Xeon).", "r²SCAN single point in our DFT code (140 atoms): 103 s on 60 vCPUs (AMD EPYC)."]}